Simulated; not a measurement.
{"formula": "BaZrF6", "space_group": "Cmme", "property": "electric field gradients and quadrupole couplings", "method": {"name": "r²SCAN", "program": "dft", "known_error": "In our tests on 74 crystals, 83 quadrupole couplings of various elements lay typically 10% from the measured ones, and within 25% four times in five, though small ones can be far off."}, "notes": ["The gradients are for atoms at rest. Vzz is the tensor's principal value of largest size. A coupling is the size of eQVzz/h, for the isotope's tabulated quadrupole moment Q (Stone, IAEA, INDC(NDS)-0833, 2021). A site's number counts its element's sites in the structure's order.", "The remaining notes are on the crystal's structure and ground state.", "A real form can lie above another if it is made at high pressure or temperature. DFT can also misrank two forms, as r²SCAN puts rutile above anatase, and hcp Co above bcc.", "The gap of a halide in r²SCAN is typically 25 to 35% too narrow, by our tests."], "caution": "Some of these results are doubtful; see the notes after them.", "structure": {"cell": {"a": 7.626, "b": 11.514, "c": 5.464}, "sites": [["Ba", "4g", 0, 0.25, 0.4377], ["Zr", "4a", 0.25, 0, 0], ["F", "8m", 0, 0.0658, 0.1586], ["F", "16o", 0.1924, 0.1265, 0.7518]], "relaxed_in": "r²SCAN", "starting_structure": "a measured one from the Crystallography Open Database"}, "values": {"sites": {"Ba": {"Vzz_1e21_V_per_m2": 9.39, "asymmetry": 0.83, "Vzz_axis": "along a", "isotope": "137Ba", "quadrupole_coupling_size_MHz": 53.6, "highest_NQR_line_MHz": 29.7}, "Zr": {"Vzz_1e21_V_per_m2": 8.29, "asymmetry": 0.55, "isotope": "91Zr", "quadrupole_coupling_size_MHz": 35.3, "highest_NQR_line_MHz": 10.0}, "F1": {"Vzz_1e21_V_per_m2": 5.77, "asymmetry": 0.48}, "F2": {"Vzz_1e21_V_per_m2": 5.26, "asymmetry": 0.24}}}, "ground_state": {"method": "r²SCAN", "program": "dft", "energy_above_hull_meV_per_atom": 9, "magnetic_order": "none"}, "notes_on_the_results": {"notes": ["Where the asymmetry is near 1, Vzz's sign and axis say little.", "The remaining notes are on the crystal's structure and ground state.", "The crystal lies 9 meV per atom above another structure of this formula, a measured one (COD 2106543) in space group P2_1/c."]}, "run_times": {"this_property": ["r²SCAN single point with electric field gradients (16 atoms, 192 k-points): 12 s on 4 vCPUs (AMD EPYC)."]}}